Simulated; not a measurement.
{"molecule": "Pt(MeCp)", "what": "The cross section and rate for the ionisation of (methylcyclopentadienyl)platinum by electrons, with its polarisability, in the gas", "formula": "C6H7Pt", "ligands": {"MeCp": "methylcyclopentadienyl"}, "about": "Each species is calculated as one molecule in vacuum, in its lowest form found. Molecules are chosen to fill series, and some have never been made.", "series": ["The ions of M(MeCp), in the gas", "The ions of PtX, in the gas", "The ions of Pt(MeCp)Meₙ, in the gas"], "method": {"structure": "The lowest form found of the neutral, a doublet, from starts that the learned potential OrbMol-v2 proposed. It was relaxed in ωB97X-D3(BJ), in PySCF.", "cross_section": "The binary-encounter-Bethe (BEB) model of Kim and Rudd (Phys. Rev. A 50, 3954), a formula with no fitted constant, on the binding and kinetic energies of Hartree–Fock orbitals from PySCF 2.15.1. Those are in def2-TZVP. The level with the largest share (96%) of the orbital that ωB97X-D3(BJ)'s ion lacks is moved to ωB97M-V's vertical ionisation energy, as is any that lies above that, and the others keep Hartree–Fock's energies, which are often too deep. The rates depend strongly on those levels, so they're rougher than the peak. It's the total over all the ions that a collision gives, but leaves out excitation followed by autoionisation. Orbitals of like energies are listed together. Atoms beyond Ne have that basis uncontracted, and SBKJC core potentials, after Huo and Kim (Chem. Phys. Lett. 319, 576). Ionisation from those cores is left out.", "on_G₀W₀'s_levels": "The same sum, on ωB97X-D3(BJ)'s orbitals in that basis, with their binding energies from PySCF's G₀W₀ (density-fitted, by analytic continuation), and with no level moved. Each estimates a band of the photoelectron spectrum, without spin–orbit coupling, though beyond about 20 eV a real band often breaks up into satellites. Levels that DFT puts deeper than 40 eV only keep DFT's energies, and are marked so. A level's make-up is Löwdin's, in the free atoms' orbitals. Each spin has levels of its own, which only roughly stand for the ion's multiplets.", "dipole_and_polarisability": "ωB97M-V without its VV10 term, in PySCF, with all electrons in x2c-TZVPPall and diffuse functions. The polarisability is the electronic part alone, from the dipole in small static fields."}, "checks_against_measurements": ["On 1 measured peak cross section of a transition metal's compound, BEB on Hartree–Fock's levels is off by 0.30 Å² (2.0%), but that is too few to judge. BEB on G₀W₀'s levels is off by 9.7%.", "The rates, and the cross sections away from the peak, aren't checked.", "On 23 measured first photoelectron bands of transition metals' compounds (mostly closed shells), G₀W₀ is off by a mean of 0.25 eV (2.6%) and at most 0.7 eV, which passes the limit of 5% that was set beforehand. Their deeper levels aren't checked.", "On 16 measured polarisabilities (of hydrides, halides, three metallocenes and OsO4), ωB97M-V is off by a mean of 0.31 Å³ (3.6%), which passes the limit of 6% that was set beforehand, as do its trends. It had no case like this one, so this counts as unchecked."], "vertical_ionisation_energy_eV": {"ωB97M-V": 7.03, "PBE0-D3(BJ)": 7.12, "r²SCAN-D4": 7.17, "B2GP-PLYP-D3(BJ)": 6.98, "CCSD(T)": 7.1}, "Hartree–Fock_orbitals_[binding_eV,kinetic_eV,electrons]": [[7.5, 31.9, 1], [8.2, 40.6, 2, "moved to the ionisation energy"], [9.3, 47.7, 1], [9.8, 55.9, 2], [10.1, 58.2, 3], [10.3, 60.6, 1], [10.4, 47.2, 1], [10.5, 59.7, 1], [12.1, 53.3, 1], [12.8, 30.9, 1], [13.3, 30.9, 1], [13.4, 35.2, 2], [14.1, 37.8, 3], [14.3, 35.5, 1], [15.0, 27.7, 1], [15.2, 31.0, 1], [15.6, 28.4, 2], [15.8, 30.9, 1], [16.1, 27.3, 1], [18.1, 29.9, 2], [19.4, 34.0, 2], [20.1, 35.4, 2], [24.0, 39.2, 2], [25.9, 41.2, 2], [27.4, 37.8, 2], [31.3, 38.1, 2], [68.6, 63.6, 4], [69.9, 63.4, 2], [118.8, 48.8, 2], [305.4, 435.9, 12]], "BEB_cross_section_Å²": {"8 eV": 0.319, "10 eV": 1.17, "12 eV": 2.62, "15 eV": 5.04, "20 eV": 9.44, "30 eV": 15.6, "50 eV": 20.5, "70 eV": 21.4, "100 eV": 20.7, "200 eV": 16.4, "500 eV": 9.64, "1000 eV": 5.85}, "its_peak": {"eV": 72, "Å²": 21.4}, "BEB_rate_coefficient_for_Maxwellian_electrons_m³_per_s": {"kT = 2 eV": {"value": 1.5e-15, "with_the_methods'_highest_and_lowest_ionisation_energies": [1.4e-15, 1.5e-15]}, "kT = 3 eV": {"value": 8.1e-15, "with_the_methods'_highest_and_lowest_ionisation_energies": [7.9e-15, 8.2e-15]}, "kT = 5 eV": {"value": 3.9e-14, "with_the_methods'_highest_and_lowest_ionisation_energies": [3.9e-14, 4e-14]}, "kT = 10 eV": {"value": 1.7e-13, "with_the_methods'_highest_and_lowest_ionisation_energies": [1.7e-13, 1.7e-13]}}, "on_G₀W₀'s_levels": {"G₀W₀_levels_[binding_eV,kinetic_eV,electrons,make-up]": [[7.0, 43.1, 1, "69% C 2p, 26% Pt 5d"], [7.4, 41.6, 2, "45% Pt 5d, 30% C 2p"], [7.8, 59.5, 1, "94% Pt 5d"], [8.1, 60.2, 2, "94% Pt 5d"], [8.2, 59.9, 2, "92% Pt 5d"], [8.4, 60.4, 1, "92% Pt 5d"], [9.3, 42.7, 2, "60% C 2p, 36% Pt 5d"], [9.5, 46.2, 1, "54% Pt 5d, 42% C 2p"], [10.4, 49.0, 1, "61% Pt 5d, 35% C 2p"], [12.0, 31.9, 1, "79% C 2p"], [12.4, 34.5, 3, "75% C 2p"], [12.9, 38.2, 3, "78% C 2p"], [13.1, 36.0, 1, "72% C 2p, 22% H 1s"], [14.1, 30.2, 2, "63% C 2p, 30% H 1s"], [14.6, 28.7, 4, "67% C 2p, 24% H 1s"], [16.6, 31.4, 2, "62% C 2p, 22% H 1s"], [17.4, 33.9, 2, "54% C 2p, 22% H 1s"], [18.0, 36.2, 2, "50% C 2p, 24% C 2s"], [21.1, 40.2, 2, "46% C 2s, 30% C 2p"], [22.4, 42.2, 2, "54% C 2s, 30% C 2p"], [23.8, 38.4, 2, "56% C 2s, 22% C 2p"], [26.5, 38.7, 2, "67% C 2s, 22% C 2p"], [61.2, 64.2, 5, "100% Pt 5p", "DFT's"], [62.1, 63.9, 1, "99% Pt 5p", "DFT's"], [107.1, 50.1, 2, "98% Pt 5s", "DFT's"], [279.7, 435.5, 12, "99% C 1s", "DFT's"]], "BEB_cross_section_Å²": {"8 eV": 0.261, "10 eV": 1.87, "12 eV": 3.79, "15 eV": 6.98, "20 eV": 12.2, "30 eV": 19.2, "50 eV": 24.3, "70 eV": 25.0, "100 eV": 24.0, "200 eV": 18.8, "500 eV": 10.9, "1000 eV": 6.62}, "its_peak": {"eV": 68, "Å²": 25.0}, "BEB_rate_coefficient_for_Maxwellian_electrons_m³_per_s": {"kT = 2 eV": 2.1e-15, "kT = 3 eV": 1.1e-14, "kT = 5 eV": 5.2e-14, "kT = 10 eV": 2.1e-13}, "agreement": "Its first level, at 7.04 eV, is 1% below ωB97M-V's vertical ionisation energy without its spin–orbit shift. Its peak is 17% above that on Hartree–Fock's levels, and its rate at kT = 3 eV is 37% above theirs."}, "in_ωB97M-V": {"dipole_moment_D": 0.72, "mean_polarisability_Å³": 16.4}, "atoms_in_ωB97X-D3(BJ)_Å": "Pt 0.000 0.000 0.000; C -1.853 -1.465 2.277; C -0.541 -1.932 2.091; C -0.086 -3.355 2.054; C 0.336 -0.774 1.894; C -0.509 0.413 1.967; C -1.868 -0.068 2.203; H -2.730 -2.104 2.399; H 0.290 -3.618 1.051; H 0.743 -3.523 2.761; H -0.904 -4.045 2.306; H 1.400 -0.801 2.148; H -0.171 1.405 2.278; H -2.749 0.572 2.277", "run_times": ["ωB97X-D3(BJ) relaxations of a neutral species, with its vibrations, and its single points in four functionals and with spin–orbit coupling, and its ions at that structure, its Hartree–Fock orbitals and its dipole in small fields, in PySCF (14 atoms): 942 s on 8 vCPUs (Intel Xeon).", "ωB97X-D3(BJ) single points of a neutral and its cation, with the neutral's Hartree–Fock orbitals and G0W0 levels, in PySCF (14 atoms): 313 s on 8 vCPUs (AMD EPYC)."]}